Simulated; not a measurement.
{"step": "Si2Cl6* → 2 SiCl3*", "covered_by": "N(CH3)2*, 5 in the cell, or 3.7 a nm²", "face": "C54-TiSi₂(111)", "about": "Part of a network of reactions for the thermal atomic layer deposition of TiSi2 on itself. The slab was cut from the crystal at rev-vdW-DF2's lattice (a = 4.805, b = 8.267, c = 8.541 Å), and is 6.9 Å thick, with its lowest 42% of atoms held and Si outermost. In rev-vdW-DF2 it had the lowest surface energy of 26 endings of 9 low-index faces that aren't polar, each in its smallest cell, at chemical potentials midway between those of the film's equilibria with its two neighbouring solids. In rev-vdW-DF2's tests of this slab with Cl, CO and an adatom, a finer k-mesh than the energies' moved an energy of adsorption by up to 0.01 eV (1.1%), a wider cell (where the site was the same) by 0.006 eV (0.5%), and more held layers by 0.04 eV (3.5%), where the percentages are of those energies' mean size. The film is taken to be this form of the crystal, though it may grow in another, or be amorphous.", "method": "Plane-wave PAW DFT in our DFT code. rev-vdW-DF2 made the structures and vibrations, from starts that learned potentials proposed, and r²SCAN+rVV10, optB88-vdW and RPBE are single points on those structures. optB88-vdW is close kin to rev-vdW-DF2, so their agreement shows little. RPBE has no dispersion, so it binds large fragments too weakly, to the slab and to each other. A star marks what is adsorbed. Energies are electronic, with no zero-point energy unless they say so. PET-MAD ran with D3 dispersion. The slab is Ti24Si48, with its lowest 30 atoms held, in a cell of 1.36 nm² by 27.5 Å, with a dipole correction. Its k-mesh is 2×2 shifted for structures and 3×3 for energies, which are extrapolated from a Gaussian smearing of 0.2 eV. Each energy had a search for lower electronic states. rev-vdW-DF2's also tested for a magnet, and the other methods have spin only where it found one. In a bond or a structure the slab's atoms are marked (s) and the layer's (l), and z is from the slab's highest atom under the layer alone. Atoms count as bonded within 1.22 times the sum of their covalent radii plus 0.1 Å, and hollows of different stacking aren't told apart. Wavenumbers are with the slab held still, so by the reduced mass the stretch of a bond to one of its atoms is too low, by up to about half where that atom is much the lighter. The layer is held still too, so the stretch of a heavy atom's bond to one of its light atoms can be several times too low. The layer's copies are spectators, and whatever the equation names is added to them. Every structure has that same count, which stay whole on the slab but are arranged anew, and its energy is taken against the layer alone, as its own search arranged it, which needn't be the lowest way. What is added can squeeze the spectators into the rest of a small cell, which can cost more than on a wide face at this coverage. Only a metal atom that is added, bare or in a complex, may bond to spectators, and not if one of its ligands is their like. Any other bond to one counts as another species, and so as another step. Whether such a layer would form, or last at a process's temperature, isn't tested here. Each reactant and product is at its lowest found, in a cell of its own with the whole layer. But Si2Cl6* was sought by landing the free molecule, so a lower form may lie behind a barrier. A path may pass through such a form, and the values still count from the given one.", "the_layer_alone_in_rev-vdW-DF2": {"copies_by_their_bonds": {"N to 1 Si and 1 Ti": 3, "N to 1 Si": 2}}, "search": "The learned potential PET-MAD began 18 scans and 40 guesses with the bonds half made, tried tops in 32 further arrangements of the spectators, and refined the lowest. DFT tried 1 of its lowest paths, and a lower one may exist. Moves between sites, of the spectators too, are taken to be faster than the step.", "known_errors": ["Against 15 barriers of small molecules on Ru, Rh, Ir and NiAl, derived from measurements (three are those of functionals that match molecular beams, one of them RPBE), the mean absolute error was 0.41 eV (46% of the mean size) in rev-vdW-DF2, 0.50 (55%) in r²SCAN+rVV10, 0.35 (39%) in optB88-vdW and 0.16 (18%) in RPBE. On average rev-vdW-DF2 put the 7 from the gas 0.56 eV (77%) too low, the 5 splittings on the surface 0.29 eV (31%) too low and the 3 recombinations 0.28 eV (22%) too high. In rev-vdW-DF2, 29 differences between them of over 0.2 eV (0.87 on average) were 58% off, and 86% had the right sign. So rev-vdW-DF2 missed our pass mark (0.2 eV and 25%, with differences under 50% off and 85% right in sign). RPBE met it. Trends between faces are barely tested. No measured case had a halogen, a precursor or a large ligand, or was on Mo or a silicide.", "That check is of clean faces. Among spectators only two values were checked, water's binding among O on Ru and CO's barrier to burning among O on Rh (with 0.44 of a layer, against the measured 0.5), and the mean absolute error was 0.18 eV (20% of the mean size) in rev-vdW-DF2, 0.33 (37%) in r²SCAN+rVV10, 0.18 (21%) in optB88-vdW and 0.27 (30%) in RPBE. These are too few for a pass.", "A lower arrangement may exist. A fragment that is no step's reactant has seldom had such a start.", "It found one for 1 of the 2 that had none.", "In 14 random cases with no spin in the narrower cells, VASP's r²SCAN+rVV10 gave the saddles' heights over their two ends within 0.008 eV of this program's on average (1.0% of their mean size), and 0.04 eV at worst."], "outcome": "On the lowest proposed path DFT couldn't converge this step's saddle, so the barrier is only an estimate, which may be too high or too low. The top is no stationary point: DFT relaxed it with its reacting coordinates held where PET-MAD's path was highest, and with springs on any other bond within the adsorbate that was about to part. ", "in_rev-vdW-DF2": {"apart": {"Si2Cl6*": "it lies clear of the slab"}, "at_the_top": {"bonds_to_the_slab_Å": {"Cl4–Si(s)": [2.32]}, "own_bonds_Å": {"Cl1–Si2": 2.13, "Si2–Cl3": 2.15, "Si2–Cl4": 2.58, "Si5–Cl6": 2.1, "Si5–Cl7": 2.17, "Si5–Cl8": 2.13}, "bader_charge_e": -1.14, "bader_charges_e": {"Cl1": -0.73, "Si2": 1.42, "Cl3": -0.73, "Cl4": -0.69, "Si5": 1.73, "Cl6": -0.71, "Cl7": -0.72, "Cl8": -0.71}, "work_function_eV": {"the_layer_alone": 3.29, "with_it": 5.68}, "moment_of_the_cell_μB": 0.52, "wavenumbers_cm-1": "28i 9 12 25 30 37 40 44 56 57 72 85 115 130 148 153 167 184 206 356 422 426 444 476", "to_the_nearest_spectators_Å": ["Cl7–H(l) 2.62", "Cl4–H(l) 2.64", "Cl4–H(l) 2.71"]}}, "notes": ["The clean face's top is no saddle.", "The top's structure and vibrations were found without spin. Its single point has spin, which lowers it by 0.02 eV in rev-vdW-DF2.", "The two faces' tops are bound in unlike ways, so their difference includes a change of path.", "In RPBE the reactant lies above the free molecule at this structure, so barriers and rates from that state mean little there."], "run_times": ["a search for a fragment's layers with the learned potential PET-MAD (180 atoms): 5,243 s on 16 vCPUs (AMD EPYC).", "anneals by molecular dynamics, and relaxations with a learned potential, and not DFT (117 atoms): 127 s on one shared H100.", "relaxations with a learned potential, and not DFT (117 atoms): 2 s on one shared H100.", "rev-vdW-DF2 relaxation of a slab in our DFT code, 4 runs (117 atoms): 136 to 201 s each on 16 vCPUs (AMD EPYC).", "rev-vdW-DF2 single point on a slab in our DFT code, with a search for lower electronic states, 4 runs (117 to 125 atoms): 24 to 601 s each on 16 vCPUs (AMD EPYC, Intel Xeon).", "a search for a fragment's poses with the learned potential PET-MAD (80 atoms): 564 s on 16 vCPUs (AMD EPYC).", "a search for a step's saddles with the learned potential PET-MAD, 2 runs (80 to 125 atoms): 3,281 to 3,555 s each on 16 vCPUs (AMD EPYC).", "a search for a fragment's poses among spectators with the learned potential PET-MAD (125 atoms): 420 s on 16 vCPUs (Intel Xeon).", "rev-vdW-DF2 search for a saddle and its ends in our DFT code, with the learned potential PET-MAD choosing the steps (125 atoms): 3,073 s on 16 vCPUs (AMD EPYC).", "r²SCAN+rVV10 single point on a slab in our DFT code, with a search for lower electronic states (117 atoms): 289 s on 16 vCPUs (Intel Xeon).", "optB88-vdW single point on a slab in our DFT code, with a search for lower electronic states (117 atoms): 151 s on 16 vCPUs (Intel Xeon).", "RPBE single point on a slab in our DFT code, with a search for lower electronic states (117 atoms): 59 s on 16 vCPUs (Intel Xeon).", "r²SCAN+rVV10 single point on a slab in our DFT code, with a search for lower electronic states (125 atoms): 412 s on 32 vCPUs (AMD EPYC).", "optB88-vdW single point on a slab in our DFT code, with a search for lower electronic states (125 atoms): 212 s on 32 vCPUs (AMD EPYC).", "RPBE single point on a slab in our DFT code, with a search for lower electronic states (125 atoms): 199 s on 32 vCPUs (AMD EPYC).", "rev-vdW-DF2 force constants of an adsorbate by finite differences in our DFT code, 2 runs (125 atoms): 978 to 1,091 s each on 16 vCPUs (Intel Xeon)."]}